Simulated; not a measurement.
{"formula": "Bi", "space_group": "Im-3m", "property": "Bader charges", "method": {"name": "r²SCAN+rVV10, with Bader's analysis of the density", "program": "our DFT code", "known_error": "In our tests on over 100 crystals, our DFT code's and VASP's mean charges of an element differed by 0.01 e in the median, and by about 0.3 e at most, in perchlorates, where our DFT code's match a calculation with all the electrons."}, "notes": ["A Bader charge is not an oxidation state: in a salt it's usually smaller, and in an alloy it also counts how the atoms share the space.", "Our own script averages the atoms' charges, and gives any maximum of the density on a bond between two like atoms of a non-metal or metalloid to those atoms.", "Electrons between the atoms, as in an electride, count as an atom's unless the density has a maximum there.", "The values leave out spin–orbit coupling."], "caution": "The crystal's structure or ground state is in some doubt; see the notes after the results.", "structure": {"cell": {"a": 3.939}, "sites": [["Bi", "2a", 0, 0, 0]], "relaxed_in": "r²SCAN+rVV10", "starting_structure": "a calculated one from the Materials Project"}, "values": {"mean_charges_e": {"Bi": 0.0}, "mean_basin_volumes_Å3": {"Bi": 30.6}}, "ground_state": {"method": "r²SCAN+rVV10", "program": "our DFT code", "energy_above_hull_meV_per_atom": 187, "magnetic_order": "none"}, "notes_on_the_results": {"notes": ["The remaining notes are on the crystal's structure and ground state.", "Another structure of this formula, a measured one (COD 9009658) in space group R-3m, lies 187 meV per atom below the crystal."]}, "run_times": {"this_property": ["Our DFT code, r²SCAN+rVV10 single point with Bader charges (1 atom, 20×20×20 k-mesh): 3 s on 4 vCPUs (AMD EPYC)."]}}